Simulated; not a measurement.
{"formula": "Mg3Zn8Ga", "space_group": "R3m", "property": "relaxed structure and formation energy", "method": {"name": "r²SCAN", "program": "dft", "known_error": "On alloys and other crystals with few anions or none in our tests, it missed measured formation enthalpies by 0.05 eV per atom and volumes by 1.5% on average. Its competing phases and elements may have used any of our builds. Put on one zero, their energies agreed within 0.13 meV per atom in nine of ten, but about one magnetic run in fifty ended in another state."}, "notes": ["A learned potential took the relaxation's first steps, and DFT finished it. No distortion of lower symmetry was looked for, except any that an order of spins or orbitals brings, so the crystal may be unstable against one.", "The hull is built from a list of measured and predicted phases of these elements, in the same method. Most of those were relaxed by a learned potential and then loosely by DFT, which in a few left the potential's cell as it was.", "The states at the Fermi level are averaged over about 0.1 eV.", "A label such as Mg1 counts that element's sites, in the structure's order.", "The formation energy is relative to hcp Mg, hcp Zn and α-Ga.", "Our list of phases has no other structure of this formula, so none was compared."], "structure": {"cell": {"a": 5.157, "c": 25.104}, "sites": [["Mg", "3a", 0, 0, 0], ["Mg", "3a", 0, 0, 0.1253], ["Mg", "3a", 0, 0, 0.5029], ["Zn", "3a", 0, 0, 0.3136], ["Zn", "3a", 0, 0, 0.8138], ["Zn", "9b", 0.1658, 0.8342, 0.3973], ["Zn", "9b", 0.1668, 0.8332, 0.8967], ["Ga", "3a", 0, 0, 0.6274]], "relaxed_in": "r²SCAN", "before_relaxation": {"source": "a calculated one from the Alexandria database", "space_group": "R3m", "cell": {"a": 5.258, "c": 25.251}, "sites": [["Mg", "3a", 0, 0, 0], ["Mg", "3a", 0, 0, 0.1264], ["Mg", "3a", 0, 0, 0.5038], ["Zn", "3a", 0, 0, 0.314], ["Zn", "3a", 0, 0, 0.8144], ["Zn", "9b", 0.1657, 0.8343, 0.3977], ["Zn", "9b", 0.1668, 0.8332, 0.8974], ["Ga", "3a", 0, 0, 0.6284]]}}, "values": {"formation_energy_eV_per_atom": -0.076, "energy_above_hull_meV_per_atom": 50, "cohesive_energy_eV_per_atom": 1.72, "band_gap_eV": 0.0, "states_at_fermi_level_per_eV_per_atom": 0.28, "unenhanced_sommerfeld_coefficient_mJ_per_K2_per_mol_of_atoms": 0.65, "density_g_per_cm3": 5.74, "volume_Å3_per_atom": 16.06, "magnetic_order": "none", "dimensions_of_bonding": 3, "is_polar": true, "nearest_neighbours_Å": {"Zn–Zn": 2.56, "Mg–Zn": 2.99, "Zn–Ga": 2.99}, "neighbours": {"Mg1": "12 Zn (3 at 2.99, 3 at 3.02 and 6 at 3.04 Å), 3 Ga at 3.14 Å and 1 Mg at 3.15 Å", "Mg2": "12 Zn (6 at 3.00, 3 at 3.02 and 3 at 3.03 Å) and 4 Mg (1 at 3.15 and 3 at 3.18 Å)", "Mg3": "12 Zn (6 at 2.99, 3 at 3.03 and 3 at 3.04 Å), 1 Ga at 3.13 Å and 3 Mg at 3.18 Å", "Zn1": "6 Zn at 2.57 Å, 3 Ga at 3.02 Å and 3 Mg at 3.02 Å [icosahedron]", "Zn2": "6 Zn (3 at 2.56 and 3 at 2.57 Å) and 6 Mg at 3.03 Å [icosahedron]", "Zn3": "6 Zn (4 at 2.57 and 2 at 2.59 Å), 1 Ga at 2.99 Å and 5 Mg (2 at 3.00 and 3 at 3.04 Å) [icosahedron]", "Zn4": "6 Zn (1 at 2.56, 1 at 2.57 and 4 at 2.58 Å), 4 Mg (3 at 2.99 and 1 at 3.02 Å) and 2 Ga at 3.04 Å [icosahedron]", "Ga": "12 Zn (3 at 2.99, 3 at 3.02 and 6 at 3.04 Å) and 4 Mg (1 at 3.13 and 3 at 3.14 Å)"}, "lowest_mixture_of_other_formulas": [{"formula": "MgZn2", "space_group": "P6_3/mmc", "share_of_atoms": 0.45, "formation_energy_eV_per_atom": -0.165, "structure_is_from": "the Materials Project"}, {"formula": "Mg2Zn11", "space_group": "Pm-3", "share_of_atoms": 0.433, "formation_energy_eV_per_atom": -0.084, "structure_is_from": "the Materials Project"}, {"formula": "Mg2Ga5", "space_group": "I4/mmm", "share_of_atoms": 0.117, "formation_energy_eV_per_atom": -0.137, "structure_is_from": "the Materials Project"}], "energy_above_that_mixture_meV_per_atom": 50}, "notes_on_the_results": {"notes": ["The relaxed crystal is itself among the listed phases, one from Alexandria.", "No lower state came from starting with parallel spins."]}, "run_times": {"relaxation_and_ground_state": ["The learned potential PET-MAD, first guess at the structure, which DFT may not use (12 atoms): 17 s on 4 vCPUs (AMD EPYC).", "r²SCAN single point, 4 runs (12 atoms): from 11 s (196 k-points, light settings) to 24 s (196 k-points, spin-polarised, light settings) on 4 vCPUs (AMD EPYC), summing to 71 s.", "r²SCAN relaxation, 2 runs (12 atoms): 12 s (196 k-points, 6 steps) and 14 s (500 k-points, 4 steps) on 16 vCPUs (AMD EPYC).", "r²SCAN single point with band energies (12 atoms, 256 k-points, bands at 150 k-points): 10 s on 16 vCPUs (AMD EPYC).", "Together these used 15 vCPU-minutes."]}}